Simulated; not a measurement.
{"material": "amorphous La₀.₆Si₀.₄O₁.₇ on 4H-SiC", "family": "amorphous insulators on GaN and silicon carbide", "design": {"channel": "4H-SiC", "host": "La", "guest": "Si", "share": 0.4, "nitrogen": 0}, "what": "one periodic stack of amorphous La₀.₆Si₀.₄O₁.₇ and 4H-SiC(0001), with two interfaces", "formula": "La20C120H24O68Si133", "method": "Quenched from the melt with the learned potential PET-MAD, and partly relaxed in r²SCAN with the channel's inner planes held. The barriers use this stack's line-up, HSE06 edges for the channel, and dielectric-dependent PBE0 edges for the vibrating glass. The channel is two mirrored halves, whose backs are capped with hydrogen and face each other across a gap.", "check_against_measurements": {"summary": "Barriers for holes were compared with 18 photoemission values from three groups, mostly of simple oxides on GaN. A change of insulator within one group's values was 0.63 eV off, against 1.03 eV for predicting no change, but among the metal oxides alone it was hardly better than predicting no change. Barriers for electrons failed the same check (1.6 eV off, no better than no change), and oxynitrides, the interface's own dipole and the other properties are unchecked.", "properties": {"barrier for holes": {"bar": "missed, with an error in a change of 0.63 eV, where 0.5 was allowed and predicting no change gives 1.03", "least_change_taken_as_resolved": "0.65 eV"}}, "failed": {"barrier for electrons": "an error in a change of 1.63 eV, against a bar of 0.50 and 1.60 for predicting no change"}}, "known_limit": "Against 12 measured cases on GaN and SiC, ten of this method's conduction edges were within about 0.8 eV, as often high as low. MgO's was about 3 eV too low, and that of an oxide of Al and Ti 1.5 eV too high. So a change in the barrier for electrons between insulators was no better than predicting none.", "caveats": ["By our own rule, a cell is partly crystallised if its cations' strongest Bragg peak is over half a perfect crystal's. Glassy ones have 0.15 to 0.4 of it, and some lie between.", "The hybrid's gaps of these glasses can miss those of real films by about 2 eV either way. Silica's is 9.9 eV against a measured 8.9 (Afanas'ev and Stesmans, 2000), and MgO's barriers on GaN are 2.3 eV for holes and 0.1 for electrons, against a measured 1.2 and 2.8 (Supardan and colleagues, 2019)."], "quench_ps": 13.8, "partly_crystallised": false, "strongest_bragg_peak_of_the_cations": 0.416, "barriers_ev": {"electrons": 1.588, "holes": 1.784}, "r2scan_gap_at_one_k_point_ev": 2.47, "largest_force_left_ev_angstrom": 0.072, "structure_from_learned_potential": {"lattice_angstrom": [[9.228, 5.328, 0.0], [-9.228, 5.328, 0.0], [0.0, 0.0, 45.656]], "sites_fractional": [["Si", 0.0081, 0.5036, 0.6002], ["Si", 0.1671, 0.8322, 0.6008], ["Si", 0.0003, 0.0014, 0.5979], ["Si", 0.1709, 0.3352, 0.601], ["Si", 0.3382, 0.6702, 0.6012], ["Si", 0.3278, 0.159, 0.5996], ["Si", 0.4986, 0.4943, 0.6016], ["Si", 0.6668, 0.8348, 0.5969], ["Si", 0.5033, 0.9999, 0.6002], ["Si", 0.6644, 0.3345, 0.6009], ["Si", 0.834, 0.671, 0.5971], ["Si", 0.8378, 0.1741, 0.6013], ["C", 0.1713, 0.6691, 0.5864], ["C", 0.3346, 0.9972, 0.5864], ["C", 0.1659, 0.1671, 0.5862], ["C", 0.3368, 0.5017, 0.5875], ["C", 0.5015, 0.8344, 0.5858], ["C", 0.4971, 0.3298, 0.5869], ["C", 0.6633, 0.6637, 0.586], ["C", 0.8345, 0.0044, 0.5861], ["C", 0.6693, 0.1702, 0.5875], ["C", 0.8353, 0.5016, 0.5877], ["C", 0.0023, 0.8357, 0.5855], ["C", 0.0042, 0.3356, 0.5868], ["Si", 0.1678, 0.6672, 0.5452], ["Si", 0.3335, 0.9992, 0.5451], ["Si", 0.1664, 0.1669, 0.5448], ["Si", 0.334, 0.5003, 0.5456], ["Si", 0.4995, 0.8332, 0.5446], ["Si", 0.4993, 0.3326, 0.5452], ["Si", 0.665, 0.6653, 0.5445], ["Si", 0.8337, 0.0016, 0.5446], ["Si", 0.6671, 0.1675, 0.5455], ["Si", 0.8337, 0.4999, 0.5452], ["Si", 0.001, 0.8339, 0.5443], ["Si", 0.0008, 0.3337, 0.5453], ["C", 0.1667, 0.5, 0.5314], ["C", 0.3333, 0.8333, 0.5314], ["C", 0.1667, 1.0, 0.5314], ["C", 0.3333, 0.3333, 0.5314], ["C", 0.5, 0.6667, 0.5314], ["C", 0.5, 0.1667, 0.5314], ["C", 0.6667, 0.5, 0.5314], ["C", 0.8333, 0.8333, 0.5314], ["C", 0.6667, 1.0, 0.5314], ["C", 0.8333, 0.3333, 0.5314], ["C", 0.0, 0.6667, 0.5314], ["C", 0.0, 0.1667, 0.5314], ["Si", 0.1667, 0.5, 0.4899], ["Si", 0.3333, 0.8333, 0.4899], ["Si", 0.1667, 1.0, 0.4899], ["Si", 0.3333, 0.3333, 0.4899], ["Si", 0.5, 0.6667, 0.4899], ["Si", 0.5, 0.1667, 0.4899], ["Si", 0.6667, 0.5, 0.4899], ["Si", 0.8333, 0.8333, 0.4899], ["Si", 0.6667, 1.0, 0.4899], ["Si", 0.8333, 0.3333, 0.4899], ["Si", 0.0, 0.6667, 0.4899], ["Si", 0.0, 0.1667, 0.4899], ["C", 0.1667, 0.6667, 0.4761], ["C", 0.3333, 0.0, 0.4761], ["C", 0.1667, 0.1667, 0.4761], ["C", 0.3333, 0.5, 0.4761], ["C", 0.5, 0.8333, 0.4761], ["C", 0.5, 0.3333, 0.4761], ["C", 0.6667, 0.6667, 0.4761], ["C", 0.8333, 0.0, 0.4761], ["C", 0.6667, 0.1667, 0.4761], ["C", 0.8333, 0.5, 0.4761], ["C", 0.0, 0.8333, 0.4761], ["C", 0.0, 0.3333, 0.4761], ["Si", 0.1667, 0.6667, 0.4348], ["Si", 0.3333, 0.0, 0.4348], ["Si", 0.1667, 0.1667, 0.4348], ["Si", 0.3333, 0.5, 0.4348], ["Si", 0.5, 0.8333, 0.4348], ["Si", 0.5, 0.3333, 0.4348], ["Si", 0.6667, 0.6667, 0.4348], ["Si", 0.8333, 0.0, 0.4348], ["Si", 0.6667, 0.1667, 0.4348], ["Si", 0.8333, 0.5, 0.4348], ["Si", 0.0, 0.8333, 0.4348], ["Si", 0.0, 0.3333, 0.4348], ["C", 1.0, 0.5, 0.4211], ["C", 0.1667, 0.8333, 0.4211], ["C", 0.0, 0.0, 0.4211], ["C", 0.1667, 0.3333, 0.4211], ["C", 0.3333, 0.6667, 0.4211], ["C", 0.3333, 0.1667, 0.4211], ["C", 0.5, 0.5, 0.4211], ["C", 0.6667, 0.8333, 0.4211], ["C", 0.5, 1.0, 0.4211], ["C", 0.6667, 0.3333, 0.4211], ["C", 0.8333, 0.6667, 0.4211], ["C", 0.8333, 0.1667, 0.4211], ["Si", 1.0, 0.5, 0.3796], ["Si", 0.1667, 0.8333, 0.3796], ["Si", 0.0, 0.0, 0.3796], ["Si", 0.1667, 0.3333, 0.3796], ["Si", 0.3333, 0.6667, 0.3796], ["Si", 0.3333, 0.1667, 0.3796], ["Si", 0.5, 0.5, 0.3796], ["Si", 0.6667, 0.8333, 0.3796], ["Si", 0.5, 1.0, 0.3796], ["Si", 0.6667, 0.3333, 0.3796], ["Si", 0.8333, 0.6667, 0.3796], ["Si", 0.8333, 0.1667, 0.3796], ["C", 0.1667, 0.6667, 0.3658], ["C", 0.3333, 0.0, 0.3658], ["C", 0.1667, 0.1667, 0.3658], ["C", 0.3333, 0.5, 0.3658], ["C", 0.5, 0.8333, 0.3658], ["C", 0.5, 0.3333, 0.3658], ["C", 0.6667, 0.6667, 0.3658], ["C", 0.8333, 0.0, 0.3658], ["C", 0.6667, 0.1667, 0.3658], ["C", 0.8333, 0.5, 0.3658], ["C", 0.0, 0.8333, 0.3658], ["C", 0.0, 0.3333, 0.3658], ["H", 0.1667, 0.6667, 0.3424], ["H", 0.3333, 0.0, 0.3424], ["H", 0.1667, 0.1667, 0.3424], ["H", 0.3333, 0.5, 0.3424], ["H", 0.5, 0.8333, 0.3424], ["H", 0.5, 0.3333, 0.3424], ["H", 0.6667, 0.6667, 0.3424], ["H", 0.8333, 0.0, 0.3424], ["H", 0.6667, 0.1667, 0.3424], ["H", 0.8333, 0.5, 0.3424], ["H", 0.0, 0.8333, 0.3424], ["H", 0.0, 0.3333, 0.3424], ["Si", 1.0, 0.4992, 0.002], ["Si", 0.1669, 0.8321, 0.999], ["Si", 0.9976, 0.9984, 0.9987], ["Si", 0.1638, 0.3337, 0.9994], ["Si", 0.333, 0.6678, 0.9979], ["Si", 0.3362, 0.1675, 0.0006], ["Si", 0.4994, 0.5004, 0.9985], ["Si", 0.6661, 0.8338, 0.9986], ["Si", 0.4997, 0.0009, 0.0022], ["Si", 0.6671, 0.3354, 0.0013], ["Si", 0.8359, 0.6686, 0.9991], ["Si", 0.8325, 0.1664, 0.0014], ["C", 0.1668, 0.6668, 0.0134], ["C", 0.3322, 0.9997, 0.014], ["C", 0.1675, 0.1673, 0.012], ["C", 0.3318, 0.5, 0.0123], ["C", 0.4997, 0.8334, 0.013], ["C", 0.5, 0.3344, 0.0139], ["C", 0.6668, 0.6675, 0.0128], ["C", 0.8324, 0.9997, 0.0132], ["C", 0.6673, 0.168, 0.0145], ["C", 0.8334, 0.5007, 0.0136], ["C", 0.0016, 0.8346, 0.0132], ["C", 0.999, 0.3319, 0.0149], ["Si", 0.167, 0.6669, 0.055], ["Si", 0.3326, 0.9997, 0.0555], ["Si", 0.167, 0.1669, 0.0547], ["Si", 0.333, 0.5001, 0.0544], ["Si", 0.4998, 0.8328, 0.0549], ["Si", 0.4998, 0.3338, 0.0553], ["Si", 0.6667, 0.6671, 0.0545], ["Si", 0.833, 0.9994, 0.055], ["Si", 0.667, 0.167, 0.0558], ["Si", 0.8332, 0.5004, 0.0553], ["Si", 0.0002, 0.8335, 0.0547], ["Si", 0.0001, 0.3331, 0.0558], ["C", 0.1667, 0.5, 0.0688], ["C", 0.3333, 0.8333, 0.0688], ["C", 0.1667, 1.0, 0.0688], ["C", 0.3333, 0.3333, 0.0688], ["C", 0.5, 0.6667, 0.0688], ["C", 0.5, 0.1667, 0.0688], ["C", 0.6667, 0.5, 0.0688], ["C", 0.8333, 0.8333, 0.0688], ["C", 0.6667, 1.0, 0.0688], ["C", 0.8333, 0.3333, 0.0688], ["C", 0.0, 0.6667, 0.0688], ["C", 0.0, 0.1667, 0.0688], ["Si", 0.1667, 0.5, 0.1103], ["Si", 0.3333, 0.8333, 0.1103], ["Si", 0.1667, 1.0, 0.1103], ["Si", 0.3333, 0.3333, 0.1103], ["Si", 0.5, 0.6667, 0.1103], ["Si", 0.5, 0.1667, 0.1103], ["Si", 0.6667, 0.5, 0.1103], ["Si", 0.8333, 0.8333, 0.1103], ["Si", 0.6667, 1.0, 0.1103], ["Si", 0.8333, 0.3333, 0.1103], ["Si", 0.0, 0.6667, 0.1103], ["Si", 0.0, 0.1667, 0.1103], ["C", 0.1667, 0.6667, 0.1241], ["C", 0.3333, 0.0, 0.1241], ["C", 0.1667, 0.1667, 0.1241], ["C", 0.3333, 0.5, 0.1241], ["C", 0.5, 0.8333, 0.1241], ["C", 0.5, 0.3333, 0.1241], ["C", 0.6667, 0.6667, 0.1241], ["C", 0.8333, 0.0, 0.1241], ["C", 0.6667, 0.1667, 0.1241], ["C", 0.8333, 0.5, 0.1241], ["C", 0.0, 0.8333, 0.1241], ["C", 0.0, 0.3333, 0.1241], ["Si", 0.1667, 0.6667, 0.1655], ["Si", 0.3333, 0.0, 0.1655], ["Si", 0.1667, 0.1667, 0.1655], ["Si", 0.3333, 0.5, 0.1655], ["Si", 0.5, 0.8333, 0.1655], ["Si", 0.5, 0.3333, 0.1655], ["Si", 0.6667, 0.6667, 0.1655], ["Si", 0.8333, 0.0, 0.1655], ["Si", 0.6667, 0.1667, 0.1655], ["Si", 0.8333, 0.5, 0.1655], ["Si", 0.0, 0.8333, 0.1655], ["Si", 0.0, 0.3333, 0.1655], ["C", 1.0, 0.5, 0.1791], ["C", 0.1667, 0.8333, 0.1791], ["C", 0.0, 0.0, 0.1791], ["C", 0.1667, 0.3333, 0.1791], ["C", 0.3333, 0.6667, 0.1791], ["C", 0.3333, 0.1667, 0.1791], ["C", 0.5, 0.5, 0.1791], ["C", 0.6667, 0.8333, 0.1791], ["C", 0.5, 1.0, 0.1791], ["C", 0.6667, 0.3333, 0.1791], ["C", 0.8333, 0.6667, 0.1791], ["C", 0.8333, 0.1667, 0.1791], ["Si", 1.0, 0.5, 0.2206], ["Si", 0.1667, 0.8333, 0.2206], ["Si", 0.0, 0.0, 0.2206], ["Si", 0.1667, 0.3333, 0.2206], ["Si", 0.3333, 0.6667, 0.2206], ["Si", 0.3333, 0.1667, 0.2206], ["Si", 0.5, 0.5, 0.2206], ["Si", 0.6667, 0.8333, 0.2206], ["Si", 0.5, 1.0, 0.2206], ["Si", 0.6667, 0.3333, 0.2206], ["Si", 0.8333, 0.6667, 0.2206], ["Si", 0.8333, 0.1667, 0.2206], ["C", 0.1667, 0.6667, 0.2344], ["C", 0.3333, 0.0, 0.2344], ["C", 0.1667, 0.1667, 0.2344], ["C", 0.3333, 0.5, 0.2344], ["C", 0.5, 0.8333, 0.2344], ["C", 0.5, 0.3333, 0.2344], ["C", 0.6667, 0.6667, 0.2344], ["C", 0.8333, 0.0, 0.2344], ["C", 0.6667, 0.1667, 0.2344], ["C", 0.8333, 0.5, 0.2344], ["C", 0.0, 0.8333, 0.2344], ["C", 0.0, 0.3333, 0.2344], ["H", 0.1667, 0.6667, 0.2578], ["H", 0.3333, 0.0, 0.2578], ["H", 0.1667, 0.1667, 0.2578], ["H", 0.3333, 0.5, 0.2578], ["H", 0.5, 0.8333, 0.2578], ["H", 0.5, 0.3333, 0.2578], ["H", 0.6667, 0.6667, 0.2578], ["H", 0.8333, 0.0, 0.2578], ["H", 0.6667, 0.1667, 0.2578], ["H", 0.8333, 0.5, 0.2578], ["H", 0.0, 0.8333, 0.2578], ["H", 0.0, 0.3333, 0.2578], ["Si", 0.8291, 0.8411, 0.6474], ["O", 0.4488, 0.2536, 0.6803], ["O", 0.6567, 0.3472, 0.6371], ["O", 0.1561, 0.8272, 0.6364], ["O", 0.0796, 0.747, 0.8231], ["O", 0.7401, 0.6339, 0.8382], ["O", 0.5037, 0.4762, 0.6383], ["Si", 0.1045, 0.1245, 0.8534], ["O", 0.71, 0.0968, 0.8788], ["O", 0.024, 0.511, 0.6356], ["O", 0.9769, 0.3563, 0.9172], ["O", 0.1755, 0.8333, 0.9632], ["Si", 0.6313, 0.9711, 0.7478], ["O", 0.1807, 0.8351, 0.7506], ["La", 0.9558, 0.7831, 0.8622], ["O", 0.3122, 0.2438, 0.7687], ["La", 0.5699, 0.0689, 0.8292], ["O", 0.1768, 0.7367, 0.696], ["O", 0.5308, 0.1535, 0.9176], ["O", 0.9785, 0.984, 0.6352], ["La", 0.1722, 0.0109, 0.7839], ["O", 0.8423, 0.6656, 0.9638], ["O", 0.2046, 0.5729, 0.8761], ["Si", 0.3689, 0.6966, 0.8689], ["O", 0.665, 0.84, 0.9626], ["O", 0.0557, 0.7621, 0.9049], ["La", 0.622, 0.9661, 0.9255], ["O", 0.3529, 0.8169, 0.8475], ["O", 0.9396, 0.7096, 0.717], ["La", 0.7663, 0.3513, 0.888], ["O", 0.5075, 0.0274, 0.9658], ["La", 0.3351, 0.7091, 0.7512], ["O", 0.1267, 0.0456, 0.8814], ["Si", 0.5628, 0.3909, 0.6603], ["O", 0.3017, 0.1352, 0.6347], ["O", 0.7717, 0.1338, 0.75], ["La", 0.1998, 0.5214, 0.6715], ["O", 0.9957, 0.3059, 0.7885], ["La", 0.0942, 0.4171, 0.8337], ["O", 0.7874, 0.7037, 0.7773], ["Si", 0.8488, 0.2736, 0.7732], ["O", 0.7164, 0.9448, 0.8359], ["Si", 0.796, 0.0154, 0.8667], ["O", 0.2322, 0.2841, 0.8451], ["La", 0.171, 0.6471, 0.9262], ["O", 0.0089, 0.2399, 0.6847], ["O", 0.4488, 0.5531, 0.7631], ["Si", 0.245, 0.7851, 0.8184], ["O", 0.3326, 0.6757, 0.9626], ["O", 0.0572, 0.0057, 0.8271], ["La", 0.7922, 0.5045, 0.8038], ["O", 0.8405, 0.1831, 0.9643], ["O", 0.5804, 0.4093, 0.7486], ["Si", 0.8586, 0.2267, 0.6724], ["O", 0.3889, 0.6495, 0.7027], ["O", 0.3326, 0.9482, 0.8038], ["O", 0.1306, 0.3263, 0.9631], ["O", 0.6514, 0.3187, 0.9648], ["La", 0.1375, 0.9827, 0.9305], ["La", 0.6645, 0.2789, 0.7201], ["La", 0.6753, 0.647, 0.9326], ["O", 0.5568, 0.8909, 0.7784], ["O", 0.5267, 0.4377, 0.804], ["O", 0.1587, 0.971, 0.7022], ["O", 0.508, 0.9912, 0.6356], ["O", 0.9037, 0.4474, 0.8457], ["O", 0.3596, 0.1636, 0.9632], ["La", 0.4945, 0.4198, 0.857], ["O", 0.8046, 0.8332, 0.6813], ["La", 0.5789, 0.8522, 0.6814], ["La", 0.7064, 0.6611, 0.7311], ["O", 0.4526, 0.6303, 0.8508], ["O", 0.707, 0.1066, 0.6866], ["La", 0.3461, 0.9807, 0.668], ["O", 0.8311, 0.6993, 0.6334], ["O", 0.5012, 0.4962, 0.9632], ["O", 0.7184, 0.2408, 0.7962], ["O", 0.439, 0.7775, 0.8997], ["La", 0.9284, 0.6081, 0.6698], ["La", 0.16, 0.1574, 0.6728], ["O", 0.5034, 0.9735, 0.7276], ["O", 0.9946, 0.9988, 0.9632], ["Si", 0.5122, 0.1748, 0.9514], ["Si", 0.9853, 0.3274, 0.9511], ["O", 0.2454, 0.6532, 0.8005], ["O", 0.6671, 0.4992, 0.8954], ["O", 0.1832, 0.3353, 0.6366], ["O", 0.6864, 0.839, 0.6333], ["O", 0.3523, 0.6782, 0.6369], ["O", 0.8574, 0.4051, 0.7532], ["Si", 0.1126, 0.8152, 0.7185], ["Si", 0.4549, 0.4037, 0.7711], ["O", 0.8706, 0.3777, 0.6842], ["O", 0.5852, 0.2678, 0.8507], ["O", 0.997, 0.4774, 0.9656], ["O", 0.7897, 0.903, 0.8915], ["O", 0.6782, 0.4992, 0.6845], ["La", 0.623, 0.7255, 0.808], ["O", 0.9628, 0.1478, 0.8591], ["O", 0.6691, 0.8623, 0.7302], ["O", 0.8472, 0.1878, 0.6371]]}, "structure_after_r2scan": {"lattice_angstrom": [[9.228, 5.328, 0.0], [-9.228, 5.328, 0.0], [0.0, 0.0, 45.656]], "sites_fractional": [["Si", 0.0066, 0.502, 0.6004], ["Si", 0.165, 0.8303, 0.6009], ["Si", 0.9988, 0.9998, 0.5981], ["Si", 0.1696, 0.3338, 0.6012], ["Si", 0.3371, 0.6689, 0.6015], ["Si", 0.3266, 0.1577, 0.5998], ["Si", 0.4977, 0.493, 0.6017], ["Si", 0.6657, 0.8336, 0.5971], ["Si", 0.5025, 0.9985, 0.6007], ["Si", 0.6634, 0.333, 0.601], ["Si", 0.8327, 0.6697, 0.5972], ["Si", 0.8365, 0.1723, 0.6014], ["C", 0.17, 0.6677, 0.5865], ["C", 0.3337, 0.996, 0.5866], ["C", 0.1647, 0.1658, 0.5863], ["C", 0.3359, 0.5005, 0.5877], ["C", 0.5007, 0.8332, 0.586], ["C", 0.4962, 0.3286, 0.5869], ["C", 0.6624, 0.6627, 0.586], ["C", 0.8334, 0.0031, 0.5861], ["C", 0.6683, 0.1689, 0.5877], ["C", 0.834, 0.5005, 0.5878], ["C", 0.0009, 0.8343, 0.5855], ["C", 0.0027, 0.3341, 0.5868], ["Si", 0.1678, 0.667, 0.5454], ["Si", 0.3335, 0.9989, 0.5453], ["Si", 0.1661, 0.1666, 0.545], ["Si", 0.3339, 0.5002, 0.5458], ["Si", 0.4994, 0.833, 0.5449], ["Si", 0.499, 0.3322, 0.5454], ["Si", 0.6647, 0.665, 0.5446], ["Si", 0.8336, 0.0015, 0.5447], ["Si", 0.6669, 0.1673, 0.5457], ["Si", 0.8336, 0.4997, 0.5454], ["Si", 0.0009, 0.8338, 0.5445], ["Si", 0.0007, 0.3334, 0.5454], ["C", 0.1667, 0.5, 0.5314], ["C", 0.3333, 0.8333, 0.5314], ["C", 0.1667, 1.0, 0.5314], ["C", 0.3333, 0.3333, 0.5314], ["C", 0.5, 0.6667, 0.5314], ["C", 0.5, 0.1667, 0.5314], ["C", 0.6667, 0.5, 0.5314], ["C", 0.8333, 0.8333, 0.5314], ["C", 0.6667, 1.0, 0.5314], ["C", 0.8333, 0.3333, 0.5314], ["C", 0.0, 0.6667, 0.5314], ["C", 0.0, 0.1667, 0.5314], ["Si", 0.1667, 0.5, 0.4899], ["Si", 0.3333, 0.8333, 0.4899], ["Si", 0.1667, 1.0, 0.4899], ["Si", 0.3333, 0.3333, 0.4899], ["Si", 0.5, 0.6667, 0.4899], ["Si", 0.5, 0.1667, 0.4899], ["Si", 0.6667, 0.5, 0.4899], ["Si", 0.8333, 0.8333, 0.4899], ["Si", 0.6667, 1.0, 0.4899], ["Si", 0.8333, 0.3333, 0.4899], ["Si", 0.0, 0.6667, 0.4899], ["Si", 0.0, 0.1667, 0.4899], ["C", 0.1667, 0.6667, 0.4761], ["C", 0.3333, 0.0, 0.4761], ["C", 0.1667, 0.1667, 0.4761], ["C", 0.3333, 0.5, 0.4761], ["C", 0.5, 0.8333, 0.4761], ["C", 0.5, 0.3333, 0.4761], ["C", 0.6667, 0.6667, 0.4761], ["C", 0.8333, 0.0, 0.4761], ["C", 0.6667, 0.1667, 0.4761], ["C", 0.8333, 0.5, 0.4761], ["C", 0.0, 0.8333, 0.4761], ["C", 0.0, 0.3333, 0.4761], ["Si", 0.1667, 0.6667, 0.4348], ["Si", 0.3333, 0.0, 0.4348], ["Si", 0.1667, 0.1667, 0.4348], ["Si", 0.3333, 0.5, 0.4348], ["Si", 0.5, 0.8333, 0.4348], ["Si", 0.5, 0.3333, 0.4348], ["Si", 0.6667, 0.6667, 0.4348], ["Si", 0.8333, 0.0, 0.4348], ["Si", 0.6667, 0.1667, 0.4348], ["Si", 0.8333, 0.5, 0.4348], ["Si", 0.0, 0.8333, 0.4348], ["Si", 0.0, 0.3333, 0.4348], ["C", 1.0, 0.5, 0.4211], ["C", 0.1667, 0.8333, 0.4211], ["C", 0.0, 0.0, 0.4211], ["C", 0.1667, 0.3333, 0.4211], ["C", 0.3333, 0.6667, 0.4211], ["C", 0.3333, 0.1667, 0.4211], ["C", 0.5, 0.5, 0.4211], ["C", 0.6667, 0.8333, 0.4211], ["C", 0.5, 1.0, 0.4211], ["C", 0.6667, 0.3333, 0.4211], ["C", 0.8333, 0.6667, 0.4211], ["C", 0.8333, 0.1667, 0.4211], ["Si", 1.0, 0.5, 0.3796], ["Si", 0.1667, 0.8333, 0.3796], ["Si", 0.0, 0.0, 0.3796], ["Si", 0.1667, 0.3333, 0.3796], ["Si", 0.3333, 0.6667, 0.3796], ["Si", 0.3333, 0.1667, 0.3796], ["Si", 0.5, 0.5, 0.3796], ["Si", 0.6667, 0.8333, 0.3796], ["Si", 0.5, 1.0, 0.3796], ["Si", 0.6667, 0.3333, 0.3796], ["Si", 0.8333, 0.6667, 0.3796], ["Si", 0.8333, 0.1667, 0.3796], ["C", 0.1667, 0.6667, 0.3658], ["C", 0.3333, 0.0, 0.3658], ["C", 0.1667, 0.1667, 0.3658], ["C", 0.3333, 0.5, 0.3658], ["C", 0.5, 0.8333, 0.3658], ["C", 0.5, 0.3333, 0.3658], ["C", 0.6667, 0.6667, 0.3658], ["C", 0.8333, 0.0, 0.3658], ["C", 0.6667, 0.1667, 0.3658], ["C", 0.8333, 0.5, 0.3658], ["C", 0.0, 0.8333, 0.3658], ["C", 0.0, 0.3333, 0.3658], ["H", 0.1667, 0.6667, 0.3424], ["H", 0.3333, 0.0, 0.3424], ["H", 0.1667, 0.1667, 0.3424], ["H", 0.3333, 0.5, 0.3424], ["H", 0.5, 0.8333, 0.3424], ["H", 0.5, 0.3333, 0.3424], ["H", 0.6667, 0.6667, 0.3424], ["H", 0.8333, 0.0, 0.3424], ["H", 0.6667, 0.1667, 0.3424], ["H", 0.8333, 0.5, 0.3424], ["H", 0.0, 0.8333, 0.3424], ["H", 0.0, 0.3333, 0.3424], ["Si", 0.9991, 0.4988, 0.0022], ["Si", 0.1663, 0.8319, 0.9991], ["Si", 0.9975, 0.9983, 0.999], ["Si", 0.1631, 0.3334, 0.9994], ["Si", 0.3319, 0.6673, 0.9979], ["Si", 0.3361, 0.1672, 0.0007], ["Si", 0.4989, 0.4999, 0.9987], ["Si", 0.6656, 0.8334, 0.9987], ["Si", 0.4993, 0.0005, 0.0024], ["Si", 0.6662, 0.3344, 0.0016], ["Si", 0.8353, 0.6678, 0.9994], ["Si", 0.8318, 0.166, 0.0016], ["C", 0.166, 0.6663, 0.0136], ["C", 0.3319, 0.9993, 0.0142], ["C", 0.1676, 0.1675, 0.0121], ["C", 0.3313, 0.4996, 0.0124], ["C", 0.499, 0.833, 0.0131], ["C", 0.4995, 0.3341, 0.0141], ["C", 0.6665, 0.6673, 0.013], ["C", 0.832, 0.9996, 0.0134], ["C", 0.6669, 0.1674, 0.0148], ["C", 0.8327, 0.4999, 0.0139], ["C", 0.001, 0.8342, 0.0134], ["C", 0.9985, 0.3316, 0.0151], ["Si", 0.1667, 0.6668, 0.0549], ["Si", 0.3324, 0.9995, 0.0553], ["Si", 0.1672, 0.167, 0.0545], ["Si", 0.3328, 0.4999, 0.0543], ["Si", 0.4996, 0.8327, 0.0548], ["Si", 0.4996, 0.3337, 0.0552], ["Si", 0.6666, 0.667, 0.0545], ["Si", 0.8329, 0.9993, 0.0549], ["Si", 0.667, 0.1668, 0.0558], ["Si", 0.833, 0.5001, 0.0553], ["Si", 0.0001, 0.8334, 0.0547], ["Si", 0.0, 0.3329, 0.0558], ["C", 0.1667, 0.5, 0.0688], ["C", 0.3333, 0.8333, 0.0688], ["C", 0.1667, 1.0, 0.0688], ["C", 0.3333, 0.3333, 0.0688], ["C", 0.5, 0.6667, 0.0688], ["C", 0.5, 0.1667, 0.0688], ["C", 0.6667, 0.5, 0.0688], ["C", 0.8333, 0.8333, 0.0688], ["C", 0.6667, 1.0, 0.0688], ["C", 0.8333, 0.3333, 0.0688], ["C", 0.0, 0.6667, 0.0688], ["C", 0.0, 0.1667, 0.0688], ["Si", 0.1667, 0.5, 0.1103], ["Si", 0.3333, 0.8333, 0.1103], ["Si", 0.1667, 1.0, 0.1103], ["Si", 0.3333, 0.3333, 0.1103], ["Si", 0.5, 0.6667, 0.1103], ["Si", 0.5, 0.1667, 0.1103], ["Si", 0.6667, 0.5, 0.1103], ["Si", 0.8333, 0.8333, 0.1103], ["Si", 0.6667, 1.0, 0.1103], ["Si", 0.8333, 0.3333, 0.1103], ["Si", 0.0, 0.6667, 0.1103], ["Si", 0.0, 0.1667, 0.1103], ["C", 0.1667, 0.6667, 0.1241], ["C", 0.3333, 0.0, 0.1241], ["C", 0.1667, 0.1667, 0.1241], ["C", 0.3333, 0.5, 0.1241], ["C", 0.5, 0.8333, 0.1241], ["C", 0.5, 0.3333, 0.1241], ["C", 0.6667, 0.6667, 0.1241], ["C", 0.8333, 0.0, 0.1241], ["C", 0.6667, 0.1667, 0.1241], ["C", 0.8333, 0.5, 0.1241], ["C", 0.0, 0.8333, 0.1241], ["C", 0.0, 0.3333, 0.1241], ["Si", 0.1667, 0.6667, 0.1655], ["Si", 0.3333, 0.0, 0.1655], ["Si", 0.1667, 0.1667, 0.1655], ["Si", 0.3333, 0.5, 0.1655], ["Si", 0.5, 0.8333, 0.1655], ["Si", 0.5, 0.3333, 0.1655], ["Si", 0.6667, 0.6667, 0.1655], ["Si", 0.8333, 0.0, 0.1655], ["Si", 0.6667, 0.1667, 0.1655], ["Si", 0.8333, 0.5, 0.1655], ["Si", 0.0, 0.8333, 0.1655], ["Si", 0.0, 0.3333, 0.1655], ["C", 1.0, 0.5, 0.1791], ["C", 0.1667, 0.8333, 0.1791], ["C", 0.0, 0.0, 0.1791], ["C", 0.1667, 0.3333, 0.1791], ["C", 0.3333, 0.6667, 0.1791], ["C", 0.3333, 0.1667, 0.1791], ["C", 0.5, 0.5, 0.1791], ["C", 0.6667, 0.8333, 0.1791], ["C", 0.5, 1.0, 0.1791], ["C", 0.6667, 0.3333, 0.1791], ["C", 0.8333, 0.6667, 0.1791], ["C", 0.8333, 0.1667, 0.1791], ["Si", 1.0, 0.5, 0.2206], ["Si", 0.1667, 0.8333, 0.2206], ["Si", 0.0, 0.0, 0.2206], ["Si", 0.1667, 0.3333, 0.2206], ["Si", 0.3333, 0.6667, 0.2206], ["Si", 0.3333, 0.1667, 0.2206], ["Si", 0.5, 0.5, 0.2206], ["Si", 0.6667, 0.8333, 0.2206], ["Si", 0.5, 1.0, 0.2206], ["Si", 0.6667, 0.3333, 0.2206], ["Si", 0.8333, 0.6667, 0.2206], ["Si", 0.8333, 0.1667, 0.2206], ["C", 0.1667, 0.6667, 0.2344], ["C", 0.3333, 0.0, 0.2344], ["C", 0.1667, 0.1667, 0.2344], ["C", 0.3333, 0.5, 0.2344], ["C", 0.5, 0.8333, 0.2344], ["C", 0.5, 0.3333, 0.2344], ["C", 0.6667, 0.6667, 0.2344], ["C", 0.8333, 0.0, 0.2344], ["C", 0.6667, 0.1667, 0.2344], ["C", 0.8333, 0.5, 0.2344], ["C", 0.0, 0.8333, 0.2344], ["C", 0.0, 0.3333, 0.2344], ["H", 0.1667, 0.6667, 0.2578], ["H", 0.3333, 0.0, 0.2578], ["H", 0.1667, 0.1667, 0.2578], ["H", 0.3333, 0.5, 0.2578], ["H", 0.5, 0.8333, 0.2578], ["H", 0.5, 0.3333, 0.2578], ["H", 0.6667, 0.6667, 0.2578], ["H", 0.8333, 0.0, 0.2578], ["H", 0.6667, 0.1667, 0.2578], ["H", 0.8333, 0.5, 0.2578], ["H", 0.0, 0.8333, 0.2578], ["H", 0.0, 0.3333, 0.2578], ["Si", 0.8269, 0.8383, 0.6476], ["O", 0.4459, 0.2495, 0.6802], ["O", 0.655, 0.3441, 0.6373], ["O", 0.1515, 0.8237, 0.6365], ["O", 0.0761, 0.7469, 0.8229], ["O", 0.7345, 0.6321, 0.8389], ["O", 0.503, 0.4743, 0.6385], ["Si", 0.1012, 0.1262, 0.8539], ["O", 0.7036, 0.0935, 0.8787], ["O", 0.0211, 0.5083, 0.6357], ["O", 0.9736, 0.3573, 0.9175], ["O", 0.1748, 0.8336, 0.9634], ["Si", 0.6258, 0.9667, 0.7471], ["O", 0.1742, 0.828, 0.7509], ["La", 0.9538, 0.7836, 0.8619], ["O", 0.3016, 0.2429, 0.7701], ["La", 0.5645, 0.0677, 0.8288], ["O", 0.1738, 0.7327, 0.6963], ["O", 0.531, 0.1531, 0.9177], ["O", 0.9758, 0.9813, 0.6355], ["La", 0.1618, 0.0069, 0.7837], ["O", 0.8414, 0.6639, 0.9642], ["O", 0.1982, 0.5736, 0.8758], ["Si", 0.3628, 0.6974, 0.8688], ["O", 0.664, 0.8391, 0.9628], ["O", 0.0449, 0.7591, 0.9054], ["La", 0.619, 0.9622, 0.9254], ["O", 0.3484, 0.8179, 0.8473], ["O", 0.9356, 0.705, 0.7169], ["La", 0.7637, 0.3485, 0.8875], ["O", 0.5083, 0.0274, 0.966], ["La", 0.3294, 0.7041, 0.7508], ["O", 0.1253, 0.0477, 0.8818], ["Si", 0.5601, 0.3868, 0.6601], ["O", 0.2995, 0.1323, 0.6348], ["O", 0.7675, 0.1283, 0.7499], ["La", 0.1958, 0.5159, 0.6711], ["O", 0.9922, 0.3066, 0.7876], ["La", 0.0924, 0.4175, 0.8329], ["O", 0.7806, 0.7013, 0.7772], ["Si", 0.844, 0.2706, 0.7724], ["O", 0.7119, 0.9438, 0.8354], ["Si", 0.7907, 0.0136, 0.8663], ["O", 0.2286, 0.2874, 0.8465], ["La", 0.1667, 0.6461, 0.9265], ["O", 0.0068, 0.2346, 0.6848], ["O", 0.4412, 0.5501, 0.7631], ["Si", 0.2415, 0.7866, 0.818], ["O", 0.3289, 0.674, 0.9627], ["O", 0.0557, 0.0084, 0.8274], ["La", 0.7816, 0.4969, 0.8044], ["O", 0.8391, 0.1828, 0.9645], ["O", 0.5697, 0.4014, 0.7487], ["Si", 0.8569, 0.2221, 0.6724], ["O", 0.3843, 0.6433, 0.7023], ["O", 0.3276, 0.9505, 0.8039], ["O", 0.1285, 0.3265, 0.9633], ["O", 0.6499, 0.3168, 0.9652], ["La", 0.1345, 0.9813, 0.9307], ["La", 0.6587, 0.2736, 0.7198], ["La", 0.6761, 0.6449, 0.933], ["O", 0.5507, 0.8882, 0.7779], ["O", 0.5211, 0.4387, 0.8041], ["O", 0.157, 0.968, 0.7028], ["O", 0.5066, 0.9892, 0.6361], ["O", 0.9007, 0.4444, 0.8449], ["O", 0.3594, 0.1628, 0.9633], ["La", 0.491, 0.4204, 0.8574], ["O", 0.8026, 0.8287, 0.6815], ["La", 0.5749, 0.8479, 0.6811], ["La", 0.7006, 0.6551, 0.7313], ["O", 0.4486, 0.6314, 0.8514], ["O", 0.7062, 0.1017, 0.6867], ["La", 0.3399, 0.9737, 0.6677], ["O", 0.8288, 0.6968, 0.6336], ["O", 0.5015, 0.4961, 0.9635], ["O", 0.7145, 0.2369, 0.7957], ["O", 0.4305, 0.7784, 0.8998], ["La", 0.9238, 0.6032, 0.6699], ["La", 0.1602, 0.156, 0.6728], ["O", 0.4993, 0.9698, 0.7266], ["O", 0.9956, 0.9999, 0.9637], ["Si", 0.5121, 0.1738, 0.9514], ["Si", 0.9831, 0.327, 0.9512], ["O", 0.2446, 0.6555, 0.8004], ["O", 0.6595, 0.4918, 0.8961], ["O", 0.181, 0.3329, 0.6367], ["O", 0.685, 0.8369, 0.6335], ["O", 0.3504, 0.6766, 0.6372], ["O", 0.8487, 0.4001, 0.7525], ["Si", 0.1088, 0.8106, 0.7186], ["Si", 0.4469, 0.4007, 0.7713], ["O", 0.8704, 0.3736, 0.6843], ["O", 0.5851, 0.2713, 0.8498], ["O", 0.9954, 0.4767, 0.966], ["O", 0.7847, 0.9013, 0.8911], ["O", 0.6743, 0.4932, 0.6848], ["La", 0.6156, 0.7224, 0.8079], ["O", 0.9579, 0.1469, 0.8594], ["O", 0.6648, 0.8577, 0.73], ["O", 0.8457, 0.184, 0.6372]]}, "definitions": "The barrier for holes is the channel's valence edge less the insulator's, and that for electrons is the insulator's conduction edge less the channel's. By our own rule, the glass's valence edge passes over one filled level for every 20 anions, which in oxides usually puts it 0.2 to 0.7 eV under the highest, and with nitrogen can put it further. Its conduction edge passes over up to as many empty levels that are spread over fewer than ten atoms.", "run_times": ["r²SCAN and HSE06 on the channel's crystal (8 atoms): 8 s on 16 vCPUs (Intel Xeon).", "melt, quench and vibrations of the glass with PET-MAD, 6 runs (100 atoms): 1,531 to 2,599 s each on 4 vCPUs (AMD EPYC).", "r²SCAN relaxation of the glass in the DFT code, 6 runs (100 atoms): 172 to 604 s each on 16 vCPUs (AMD EPYC, Intel Xeon).", "levels of the glass in the DFT code, once with HSE06 and twice with dielectric-dependent PBE0, 6 runs (100 atoms): 292 to 605 s each on 16 vCPUs (AMD EPYC, Intel Xeon).", "melt and quench of the insulator on the channel with PET-MAD, 10 runs (269 atoms): 635 to 2,319 s each on 16 vCPUs (AMD EPYC, Intel Xeon).", "r²SCAN relaxation of the stack in the DFT code, 10 runs (365 atoms): 213 to 415 s each on 16 vCPUs (AMD EPYC, Intel Xeon)."]}